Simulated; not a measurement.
{"formula": "BaNb4O11", "space_group": "P6_322", "property": "quasiparticle band gap", "method": {"name": "G₀W₀ from r²SCAN, without phonons or spin–orbit coupling, but for the values that name the coupling", "program": "dft", "known_error": "In our tests on 47 oxides of early transition metals, G₀W₀ from r²SCAN was nearly always too wide: by 0.3 eV on average against ten band gaps, and by 1.2 against 37 edges of absorption. With Ti, V or Cr that is probably partly because our basis is incomplete."}, "notes": ["For the gap with spin–orbit coupling, each band edge is moved as the coupling moves it in r²SCAN.", "Excitons absorb light below this gap: by some tens of meV in a covalent semiconductor, by up to several tenths of an eV in an oxide, and by 1 to 4 eV where molecular ions or separate groups, such as NO₂⁻ or VO₄³⁻, hold them.", "The DFT code gives the quasiparticle levels, and our own scripts extrapolate them in plane waves and k-points and interpolate them onto a denser mesh of k-points.", "Coordinates of k are in the reciprocal axes of the conventional cell."], "structure": {"cell": {"a": 6.335, "c": 12.458}, "sites": [["Ba", "2c", "1/3", "2/3", 0.25], ["Nb", "2d", "1/3", "2/3", 0.75], ["Nb", "6g", 0.6474, 0, 0], ["O", "4f", "1/3", "2/3", 0.0329], ["O", "6g", 0.2405, 0, 0], ["O", "12i", 0.0716, 0.437, 0.6519]], "relaxed_in": "r²SCAN", "starting_structure": "a calculated one from the Materials Project"}, "values": {"band_gap_eV": 4.19, "gap_type": "indirect", "valence_top_at": "A", "conduction_bottom_at": "near k = (0.33, 0.33, 0.13)", "least_direct_gap_eV": 4.36, "least_direct_gap_at": "near k = (0.14, 0.14, 0.25)", "numerical_error_eV": 0.08, "quasiparticle_weight_at_valence_top": 0.74, "quasiparticle_weight_at_conduction_bottom": 0.77, "gap_between_the_same_states_in_r²SCAN_eV": 3.18, "gap_between_the_same_states_with_bare_exchange_eV": 13.1, "band_gap_with_spin_orbit_eV": 4.13, "least_direct_gap_with_spin_orbit_eV": 4.32}, "ground_state": {"method": "r²SCAN", "program": "dft", "energy_above_hull_meV_per_atom": 22, "band_gap_eV": 3.18, "magnetic_order": "none"}, "notes_on_the_results": {"notes": ["On 18 k-points, with the screening and the empty bands cut off at 100 eV, G₀W₀'s gap is an unconverged 3.92 eV. Extrapolating the mesh, from 4 and 18 points, changes that by 0.00 eV. Extrapolating the basis, by runs with harder PAW files and cutoffs of up to 260 eV on a coarser mesh, and by a remainder that is fitted to higher cutoffs in small cells, changes it by +0.28 eV. The numerical error is about ±0.08 eV, mostly from the basis."]}, "run_times": {"this_property": ["G₀W₀@r²SCAN quasiparticle energies with their ground state, 2 runs (32 atoms, 4 k-points): 46 s (1,111 bands, 100 eV screening cutoff) and 89 s (1,186 bands, 105 eV screening cutoff) on 4 vCPUs (AMD EPYC).", "G₀W₀@r²SCAN quasiparticle energies with their ground state, 2 runs (32 atoms): 64 s (4 k-points, 2,212 bands, 165 eV screening cutoff) and 2.7 min (18 k-points, 1,111 bands, 100 eV screening cutoff) on 16 vCPUs (AMD EPYC).", "G₀W₀@r²SCAN quasiparticle energies with their ground state (32 atoms, 4 k-points, 4,250 bands, 260 eV screening cutoff): 2.6 min on 60 vCPUs (Intel Xeon).", "r²SCAN single point with band energies, 2 runs (32 atoms, 32 k-points): 17 s (bands at 2 k-points) and 27 s (bands at 3 k-points) on 4 vCPUs.", "r²SCAN+SOC single point with band energies (32 atoms, 32 k-points, with a search for the band edges over many further k-points): 4 s on one H100 GPU.", "Together these used 3.8 vCPU-hours and 4 s of an H100."]}}